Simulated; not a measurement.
{"formula": "KAuS5", "space_group": "Ibam", "property": "orbital make-up of the electronic states", "method": {"name": "r²SCAN, with Löwdin's projections of the states", "program": "our DFT code", "known_error": "In our tests on 61 crystals, our DFT code and VASP agreed within 0.05 eV on a centre and 1 point on a share nine times in ten, but another choice of orbitals often changes a share by 10 to 60% of itself, and typically moves a centre by 0.1 eV, or by 0.3 for an early metal's d and 0.7 for a metal's p."}, "notes": ["Our DFT code projects the states on free atoms' orbitals, made orthogonal by Löwdin's method, and our own script averages over energy, so counts and shares are approximate.", "A shell's centre is the mean energy of the middle 80% of its filled states, over all its element's atoms, and its marks are the means around their 10% and 90% points. Its count includes its share of the bonds, so a formally empty shell has one too.", "Energies are from the valence-band top, and states are counted down to −12 eV, or −17 for K 3p and S 3p. A shell may have gaps between its marks, so its centre is a mean and needn't be a level. Weight in a distant band can pull a mark far out, and the centre too.", "The shares of the highest filled and the lowest empty state are means over any states that are degenerate with them. Those within 0.3 eV can differ, since a flatter band nearby can outweigh that state.", "The rest of the states lies in shells that aren't named, such as most elements' outer s, or in no orbital, as between the atoms. Most metals' empty p shells aren't projected on, so their neighbours' counts and shares take in part of that weight.", "These states are calculated without spin–orbit coupling, which would split Au 5d.", "The remaining notes are on the crystal's structure and ground state.", "The gap in r²SCAN is typically 20 to 30% too narrow, by our tests."], "values": {"filled_shells": {"K 3p": {"electrons_per_atom": 6.0, "centre_eV": -13.24, "lower_mark_eV": -13.3, "upper_mark_eV": -13.1}, "Au 5d": {"electrons_per_atom": 9.6, "centre_eV": -2.84, "lower_mark_eV": -4.6, "upper_mark_eV": -1.3}, "S 3p": {"electrons_per_atom": 4.3, "centre_eV": -3.34, "lower_mark_eV": -8.3, "upper_mark_eV": -0.6}}, "shares_within_0.3_eV_of_the_valence_band_top_percent": {"S 3p": 59, "Au 5d": 21, "the rest": 20}, "shares_within_0.3_eV_of_the_conduction_band_bottom_percent": {"S 3p": 67, "Au 5d": 3, "the rest": 29}, "shares_of_the_highest_filled_state_percent": {"S 3p": 54, "Au 5d": 21, "the rest": 25}, "shares_of_the_lowest_empty_state_percent": {"S 3p": 61, "Au 5d": 5, "the rest": 34}}, "structure": {"cell": {"a": 8.463, "b": 10.869, "c": 15.601}, "sites": [["K", "4a", 0, 0, 0.25], ["K", "4d", 0.5, 0, 0], ["Au", "8g", 0, 0.3633, 0.25], ["S", "8j", 0.0669, 0.161, 0], ["S", "16k", 0.2006, 0.3608, 0.1493], ["S", "16k", 0.2086, 0.1795, 0.1072]], "relaxed_in": "r²SCAN", "starting_structure": "a measured one from the Crystallography Open Database"}, "ground_state": {"method": "r²SCAN", "program": "our DFT code", "energy_above_hull_meV_per_atom": 0, "magnetic_order": "none"}, "notes_on_the_results": {"notes": ["The highest energy at which K 3p holds most of the states is −13.09 eV, and the next band begins 1.15 eV above that."]}, "run_times": {"this_property": ["Our DFT code, r²SCAN single point with density of states (28 atoms, 4×4×4 k-mesh, 9×9×9 k-mesh for the density of states): 94 s on 16 vCPUs (AMD EPYC)."]}}